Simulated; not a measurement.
{"formula": "NaSr3FeO6", "space_group": "R-3c", "property": "Bader charges", "method": {"name": "r²SCAN+U (U = 2.5 eV on Fe), with Bader's analysis of the density", "program": "our DFT code", "known_error": "In our tests on over 100 crystals, our DFT code's and VASP's mean charges of an element differed by 0.01 e in the median, and by about 0.3 e at most, in perchlorates, where our DFT code's match a calculation with all the electrons."}, "notes": ["A Bader charge is not an oxidation state: in a salt it's usually smaller, and in an alloy it also counts how the atoms share the space.", "Our own script averages the atoms' charges, and gives any maximum of the density on a bond between two like atoms of a non-metal or metalloid to those atoms.", "The remaining notes are on the crystal's structure and ground state.", "In our tests on oxides, the gap in r²SCAN with a U missed measured ones by 0.5 eV on average, and was about as often too wide as too narrow.", "r²SCAN+U can choose the wrong magnetic order, or give one to a crystal that really has none."], "structure": {"cell": {"a": 9.488, "c": 11.412}, "sites": [["Na", "6a", 0, 0, 0.25], ["Sr", "18e", 0.3599, 0, 0.25], ["Fe", "6b", 0, 0, 0], ["O", "36f", 0.0202, 0.1721, 0.4034]], "relaxed_in": "r²SCAN+U (U = 2.5 eV on Fe)", "starting_structure": "a guess, made by putting other elements into another crystal's structure, and relaxing or resizing it with learned potentials"}, "values": {"mean_charges_e": {"Na": 0.85, "Sr": 1.59, "Fe": 1.94, "O": -1.26}, "mean_basin_volumes_Å3": {"Na": 7.8, "Sr": 16.3, "Fe": 6.4, "O": 14.2}}, "ground_state": {"method": "r²SCAN+U", "program": "our DFT code", "energy_above_hull_meV_per_atom": 0, "magnetic_order": "antiferromagnetic"}, "run_times": {"this_property": ["Our DFT code, r²SCAN+U single point with Bader charges (22 atoms, 128 k-points, spin-polarised): 35 s on 16 vCPUs (Intel Xeon)."]}}